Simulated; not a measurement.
{"formula": "K2LiVF6", "space_group": "Fm-3m", "property": "orbital make-up of the electronic states", "method": {"name": "r²SCAN+U (U = 1 eV on V), with Löwdin's projections of the states", "program": "our DFT code", "known_error": "In our tests on eleven compounds of Cr to Ni, VASP's U, which acts on other orbitals than our DFT code's, gave the d states 1 to 9 points more of the valence edge, in one made the lowest empty state another band's, and moved the d states' centre up by up to 0.4 eV and the anion's p down by up to 0.6 in the five where those were compared, while another choice of orbitals often changes a share by 10 to 60% of itself."}, "notes": ["Our DFT code projects the states on free atoms' orbitals, made orthogonal by Löwdin's method, and our own script averages over energy, so counts and shares are approximate.", "A shell's centre is the mean energy of the middle 80% of its filled states, over all its element's atoms, and its marks are the means around their 10% and 90% points. Its count includes its share of the bonds, so a formally empty shell has one too.", "What a shell has below the lowest energy that is counted, as in the 2s bands of N, O and F, is left out, so its count can be short.", "Energies are from the valence-band top, and states are counted down to −12 eV, or −17 for K 3p. A shell may have gaps between its marks, so its centre is a mean and needn't be a level. Weight in a distant band can pull a mark far out, and the centre too.", "The U lowers the filled states of the shell that it acts on and raises the empty ones, so these figures depend on its size.", "The shares of the highest filled and the lowest empty state are means over any states that are degenerate with them. Those within 0.3 eV can differ, since a flatter band nearby can outweigh that state.", "The rest of the states lies in shells that aren't named, such as most elements' outer s, or in no orbital, as between the atoms. Most metals' empty p shells aren't projected on, so their neighbours' counts and shares take in part of that weight.", "The remaining notes are on the crystal's structure and ground state.", "In our tests on five chlorides and bromides, the gap in r²SCAN with a U was up to 1.5 eV too narrow. We have tested no fluoride, whose gap may be several eV too narrow.", "r²SCAN+U can choose the wrong magnetic order, or give one to a crystal that really has none."], "caution": "The crystal's structure or ground state is in some doubt; see the notes after the results.", "structure": {"cell": {"a": 7.989}, "sites": [["K", "8c", 0.25, 0.25, 0.25], ["Li", "4a", 0, 0, 0], ["V", "4b", 0.5, 0.5, 0.5], ["F", "24e", 0.2566, 0, 0]], "relaxed_in": "r²SCAN+U (U = 1 eV on V)", "starting_structure": "a calculated one from the Materials Project"}, "values": {"filled_shells": {"K 3p": {"electrons_per_atom": 6.0, "centre_eV": -12.51, "lower_mark_eV": -12.6, "upper_mark_eV": -12.4}, "V 3d": {"electrons_per_atom": 2.9, "centre_eV": -2.45, "lower_mark_eV": -5.8, "upper_mark_eV": -0.1}, "F 2p": {"electrons_per_atom": 5.7, "centre_eV": -4.61, "lower_mark_eV": -5.8, "upper_mark_eV": -3.7}}, "shares_within_0.3_eV_of_the_valence_band_top_percent": {"V 3d": 79, "F 2p": 19, "the rest": 2}, "shares_within_0.3_eV_of_the_conduction_band_bottom_percent": {"V 3d": 88, "F 2p": 11, "the rest": 1}, "shares_of_the_highest_filled_state_percent": {"V 3d": 78, "F 2p": 22, "the rest": 1}, "shares_of_the_lowest_empty_state_percent": {"V 3d": 88, "F 2p": 10, "the rest": 2}, "other_spins_edge_below_the_valence_band_top_eV": 3.34, "other_spins_edge_above_the_conduction_band_bottom_eV": 1.24, "top_and_bottom_have_opposite_spins": false}, "ground_state": {"method": "r²SCAN+U", "program": "our DFT code", "energy_above_hull_meV_per_atom": 0, "magnetic_order": "ferromagnetic", "kind_of_order_is_decided_in_this_method": false}, "notes_on_the_results": {"notes": ["The highest energy at which K 3p holds most of the states is −12.36 eV, and the next band begins 5.80 eV above that.", "The remaining notes are on the crystal's structure and ground state.", "The magnetic order is undecided, since the lowest states are too close to rank with confidence.", "The gap depends on the order: in r²SCAN+U and on the same k-points, another state, with opposed spins and no net moment, has a gap that is 0.10 eV wider.", "The electrons with a U may settle in several states, and this is the lowest that a search found in this cell."]}, "run_times": {"this_property": ["Our DFT code, r²SCAN+U single point with density of states (10 atoms, 6×6×6 k-mesh, 12×12×12 k-mesh for the density of states, spin-polarised): 28 s on 16 vCPUs (Intel Xeon)."]}}